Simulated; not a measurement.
{"formula": "KScO2", "space_group": "R-3m", "property": "point defect", "of": {"defect": "Fe on Sc's site"}, "method": {"name": "r²SCAN supercell at one k-point, searched from several starting structures in PBEsol, relaxed in VASP, given its energies by single points in our DFT code, corrected for its size, and set against HSE06's band edges", "program": "VASP 6.6.1 for the supercells' structures, with our DFT code for their energies, our DFT code for the band edges and the permittivity, and pydefect 0.10.1 for the correction", "known_error": "Twenty-nine levels of Ti to Cu, nearly all in tetrahedral semiconductors, were 0.2 eV from measured ones on average, but both in gaps of over 3.5 eV were 0.8 too high; formation energies were 0.5 eV off for Schottky and Frenkel pairs, nearly all in halides, and a like calculation of neutral oxygen vacancies was 0.8 eV off. All those tests but the oxygen vacancies' had VASP's energies for the supercells, and not our DFT code's. The cells weren't relaxed again in our DFT code, which would usually change the energies only slightly. A capture's relaxation and emission peak are more sensitive to that."}, "notes": ["Charges from +3 to −3 were calculated, in a supercell of 64 atoms whose images lie 9.6 Å apart. There, at one mean-value k-point, away from Γ, VASP relaxed 36 defect structures with PBEsol, and then, with r²SCAN, the best at each charge that the defect held. A relaxation stops, often at its first step in the second functional, once it is predicted to gain under 4 meV more in the first or 8 meV in the second, and that gain is counted. One that runs out of steps may have up to 50 meV left. The size correction (after Kumagai and Oba) uses a static permittivity of 8.4 to 19.0 by axis.", "The remaining notes are on the crystal's structure and ground state.", "The gap in r²SCAN is typically 20 to 30% too narrow, by our tests."], "caution": "Some of these results are doubtful; see the notes after them.", "structure": {"cell": {"a": 3.213, "c": 18.314}, "sites": [["K", "3a", 0, 0, 0], ["Sc", "3b", 0, 0, 0.5], ["O", "6c", 0, 0, 0.226]], "relaxed_in": "r²SCAN", "starting_structure": "a calculated one from the Materials Project"}, "values": {"host_band_gap_eV": 5.36, "stable_charges": [2, 1, 0, -1, -2], "transition_levels": [{"charges": "+2/+1", "above_valence_band_eV": 1.32, "below_conduction_band_eV": 4.04}, {"charges": "+1/0", "above_valence_band_eV": 1.51, "below_conduction_band_eV": 3.85}, {"charges": "0/-1", "above_valence_band_eV": 3.58, "below_conduction_band_eV": 1.78}, {"charges": "-1/-2", "above_valence_band_eV": 5.23, "below_conduction_band_eV": 0.13}], "formation_energy_with_fermi_level_at_valence_band_top_eV": {"+2": -1.92, "+1": -0.6, "0": 0.92, "-1": 4.5, "-2": 9.73, "-3": 15.9}, "formation_energy_with_fermi_level_in_mid_gap_eV": 0.92, "growth_for_these_energies": {"favours_the_defect": "most", "chemical_potentials_from_elements_at_0_K_eV": {"Fe": 0.0, "Sc": -4.87}, "in_equilibrium_with": ["solid KFeO₂ from the Materials Project"]}, "unpaired_electrons": {"+2": 3, "+1": 4, "0": 5, "-1": 4, "-2": 3}, "capture_of_a_carrier": {"charge_before": -1, "captures": "hole", "zero_phonon_line_eV": 3.58, "relaxation_energy_eV": 1.01, "mean_phonon_energy_meV": 59, "huang_rhys_factor": 17.1, "classical_barrier_to_nonradiative_capture_eV": 1.63, "emission_peak_if_radiative_eV": 2.57, "emission_width_at_300_K_eV": 0.64}}, "ground_state": {"method": "r²SCAN", "program": "our DFT code", "energy_above_hull_meV_per_atom": 0, "magnetic_order": "none"}, "notes_on_the_results": {"notes": ["Aligned by the mean electrostatic potential, HSE06's valence-band top lies 0.71 eV below r²SCAN's, and its conduction-band bottom 0.48 eV above r²SCAN's, whose gap is 4.18 eV with the supercell's settings. Unless it is said below, a deep level stays put while those edges move, so its depth changes by that edge's shift.", "The formation energies and levels are from single points in our DFT code with r²SCAN, at the same k-point, on the structures that VASP relaxed: the perfect cell's and the defect's at charges of +3, +2, +1, 0, −1, −2 and −3. The elements' energies are our DFT code's too, as the chemical potentials are. The structures, the spins, the orbitals that decide which states count and the relaxation that follows a capture are VASP's. So are r²SCAN's own gap and band edges above, and the energy by which the perfect crystal traps a carrier, which therefore compares only roughly with the energies here.", "At a charge of −1, with four unpaired electrons and 91% of the atoms' spin on one Fe, it has 6 O at 2.15 to 2.23 Å, where Sc had 6 O at 2.15 Å. At a charge of −2, with three unpaired electrons and 86% of the atoms' spin on one Fe, it has 6 O at 2.25 to 2.30 Å, where Sc had 6 O at 2.15 Å. At a charge of 0, with five unpaired electrons and 84% of the atoms' spin on one Fe, it has 6 O at 2.11 Å, where Sc had 6 O at 2.15 Å. At a charge of +1, with four unpaired electrons and 88% of the atoms' spin on one Fe, it has 6 O at 1.88 to 2.13 Å, where Sc had 6 O at 2.15 Å. At a charge of +2, with three unpaired electrons and 93% of the atoms' spin on one Fe, it has 6 O at 1.93 Å, where Sc had 6 O at 2.15 Å.", "At a charge of −1 the defect can capture a hole from the valence-band top, which frees 3.58 eV. The atoms then move, by 1.3 amu^½ Å in mass-weighted distance, and give 1.01 eV to phonons, so the emission peaks at 2.57 eV. Of that relaxation, 0.42 eV is the correction for the cell's size, mostly for the ions' polarisation beyond it. The motion and its forces are only those within the cell. By the forces that set off that motion, the phonons' mean energy is 59 meV, and so the Huang–Rhys factor is 17. That makes the band 0.58 eV wide at half its height in the cold, and 0.64 eV at 300 K. The two states' parabolas cross 1.6 eV up, which is the classical barrier to capture without light. Any error in HSE06's gap passes into these energies. Stiff modes rule the phonons' mean energy, so the Huang–Rhys factor is a lower bound. This isn't the light of a transition within Fe's own d or f shells, which wasn't calculated. The hole is taken from its band's edge, though by this method it first traps itself in this crystal, by 0.43 eV, which would lower the zero-phonon line by as much. In our tests in GaN, this method's emission peaks were 0.15 to 0.9 eV too low.", "Where Fe has a partly filled d or f shell, its levels are less sure, since r²SCAN misplaces such a shell. That near the conduction-band bottom, and at so high a charge, (−1/−2) may not lie in the gap at all, given the error of the correction for the cell's size.", "With the Fermi level at the valence-band top, the formation energy is 0.07 eV at a charge of +3. By these runs that charge is never stable, and in a larger cell the defect may not keep it.", "O₂ is taken as no richer than at 1000 K and 1 bar, and all else is at 0 K. With the Fermi level less than 0.96 eV above the valence-band top, or less than 0.87 eV below the conduction-band bottom, its energy is below zero, so it would form until it had pushed the Fermi level back.", "At a charge of −3, where it isn't stable, the last carriers may be the band's own, which only so small a cell holds near the defect. The level (−1/−2) lies inside r²SCAN's own conduction band, and would leave the gap if it moved with that edge to HSE06's. The charge +1 is stable by only 0.09 eV, which is within this method's error, so it may not be stable at all. Only the nearest neighbours are listed, so longer bonds may be left out. HSE06 often makes so wide a gap too narrow, by a few tenths of an eV or, in the widest, by over 2 eV, so levels may lie further from one edge or both than is given, and one just inside the true gap may be missed. The edges' error also passes into the formation energies of charged states, and of those with a shallow or localised carrier."]}, "run_times": {"this_property": ["Our DFT code, r²SCAN single point (4 atoms, 196 k-points): 2 s on 4 vCPUs (AMD EPYC).", "Our DFT code, HSE06 single point with band energies (4 atoms, 100 k-points, bands at 4 k-points): 77 s on 16 vCPUs (Intel Xeon).", "Our DFT code, r²SCAN single point with band energies (4 atoms, 432 k-points, bands at 4 k-points): 4 s on 4 vCPUs (AMD EPYC).", "Our DFT code, r²SCAN DFPT Γ-point phonons, permittivity and Born charges with their ground state (4 atoms, 196 k-points, further k-points of its own for the field's response): 13 s on 4 vCPUs (AMD EPYC).", "pydefect, finite-size charge corrections, 39 runs: 2 to 3 s each on 4 vCPUs, summing to 92 s.", "Our DFT code, r²SCAN single point, 8 runs (64 atoms, 1 k-point): from 19 s to 2.3 min (spin-polarised, charged cell) on 4 vCPUs (Intel Xeon), summing to 11 min.", "Its runs, timed or not, include those on the perfect crystal, and any on an element, but not those behind its hull of competing phases."]}}